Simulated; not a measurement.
{"formula": "Ba2NH", "space_group": "R-3m", "property": "infrared spectrum", "method": {"name": "r²SCAN, from the harmonic vibrations at Γ and the Born charges", "program": "dft", "known_error": "In our tests of r²SCAN on 200 measured infrared and Raman lines of 41 crystals, half of the frequencies were within 1.6% and nine in ten within 7%, soft ones worst, but no intensity was compared with a measurement."}, "notes": ["By symmetry, the optical modes are A1g + Eg, seen in Raman spectra alone; and 2A2u + 2Eu, seen in infrared spectra alone.", "Only a few kinds of bond are examined in naming a mode's motion, so it may also stretch others.", "The lines are at their harmonic, transverse frequencies. Stability away from Γ wasn't calculated. Intensities are areas, averaged over directions and for a mole of the formula as it's written. A relative one has the largest as 100, and is null where symmetry forbids the line. Brackets give the direction of the field that is absorbed. Only the main shares of the kinetic energy are given.", "The remaining notes are on the crystal's structure and ground state.", "A real form can lie above another if it is made at high pressure or temperature. DFT can also misrank two forms, as r²SCAN puts rutile above anatase, and hcp Co above bcc.", "The gap in r²SCAN is typically 20 to 30% too narrow, by our tests."], "values": {"infrared_active_lines": 4, "strongest_line_cm-1": 101, "its_intensity_km_per_mol": 3784, "total_intensity_km_per_mol": 8735, "highest_polar_longitudinal_frequency_cm-1": 800, "lines": [{"frequency_cm-1": 61, "symmetry": "Eg", "relative_intensity": null, "raman_active": true, "kinetic_energy": "Ba 100%"}, {"frequency_cm-1": 101, "symmetry": "Eu (⊥ c)", "relative_intensity": 100, "raman_active": false, "kinetic_energy": "N 90%", "motion": "stretches Ba–N"}, {"frequency_cm-1": 145, "symmetry": "A1g", "relative_intensity": null, "raman_active": true, "kinetic_energy": "Ba 100%"}, {"frequency_cm-1": 306, "symmetry": "A2u (∥ c)", "relative_intensity": 37, "raman_active": false, "kinetic_energy": "N 84%", "motion": "stretches Ba–N"}, {"frequency_cm-1": 467, "symmetry": "Eu (⊥ c)", "relative_intensity": 54, "raman_active": false, "kinetic_energy": "H 95%"}, {"frequency_cm-1": 670, "symmetry": "A2u (∥ c)", "relative_intensity": 40, "raman_active": false, "kinetic_energy": "H 88%"}]}, "structure": {"cell": {"a": 4.008, "c": 20.714}, "sites": [["Ba", "6c", 0, 0, 0.2609], ["N", "3a", 0, 0, 0], ["H", "3b", 0, 0, 0.5]], "relaxed_in": "r²SCAN", "starting_structure": "a measured one from the Crystallography Open Database"}, "ground_state": {"method": "r²SCAN", "program": "dft", "energy_above_hull_meV_per_atom": 13, "magnetic_order": "none"}, "notes_on_the_results": {"notes": ["The Born charges, as means over directions and each element's atoms, are 2.49 for Ba, −3.58 for N and −1.39 for H. A line's dipole needn't follow from the mean Born charges, since their principal values run from −4.12 to −2.50 for N.", "The remaining notes are on the crystal's structure and ground state.", "The crystal lies 13 meV per atom above another structure of this formula, one from OQMD in space group P-3m1."]}, "run_times": {"this_property": ["r²SCAN DFPT Γ-point phonons, permittivity and Born charges with their ground state (4 atoms, 196 k-points, further k-points of its own for the field's response): 27 s on 4 vCPUs (AMD EPYC).", "r²SCAN DFPT Γ-point phonons with their ground state (4 atoms, 784 k-points): 12 s on 16 vCPUs (AMD EPYC).", "Together these used 5.0 vCPU-minutes."]}}